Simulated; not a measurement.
{"formula": "TiNb5Rh6", "space_group": "Immm", "property": "relaxed structure and formation energy", "method": {"name": "r²SCAN", "program": "dft", "known_error": "On alloys and other crystals with few anions or none in our tests, it missed measured formation enthalpies by 0.05 eV per atom and volumes by 1.5% on average. Its competing phases and elements may have used any of our builds. Put on one zero, their energies agreed within 0.13 meV per atom in nine of ten, but about one magnetic run in fifty ended in another state."}, "notes": ["A learned potential took the relaxation's first steps, and DFT finished it. No distortion of lower symmetry was looked for, except any that an order of spins or orbitals brings, so the crystal may be unstable against one.", "The hull is built from a list of measured and predicted phases of these elements, in the same method. Most of those were relaxed by a learned potential and then loosely by DFT, which in a few left the potential's cell as it was.", "In our tests the cohesive energies of 22 transition metals missed by 0.4 eV per atom on average, and a compound carries its elements' errors in proportion.", "The states at the Fermi level are averaged over about 0.1 eV.", "A label such as Nb1 counts that element's sites, in the structure's order.", "The formation energy is relative to ω-Ti (lower in r²SCAN than its usual form), bcc Nb and fcc Rh.", "Our list of phases has no other structure of this formula, so none was compared."], "values": {"formation_energy_eV_per_atom": -0.54, "energy_above_hull_meV_per_atom": 0, "cohesive_energy_eV_per_atom": 6.33, "band_gap_eV": 0.0, "states_at_fermi_level_per_eV_per_atom": 0.69, "unenhanced_sommerfeld_coefficient_mJ_per_K2_per_mol_of_atoms": 1.64, "density_g_per_cm3": 10.05, "volume_Å3_per_atom": 15.56, "magnetic_order": "none", "dimensions_of_bonding": 3, "is_polar": false, "nearest_neighbours_Å": {"Ti–Rh": 2.59, "Nb–Rh": 2.63, "Nb–Nb": 2.75}, "neighbours": {"Ti": "8 Rh at 2.59 Å and 4 Nb at 3.18 Å", "Nb1": "4 Nb at 2.75 Å and 8 Rh (4 at 2.84 and 4 at 2.99 Å) [cuboctahedron]", "Nb2": "8 Rh (2 at 2.74, 2 at 2.85 and 4 at 2.92 Å) and 5 Nb (2 at 2.75, 2 at 2.91 and 1 at 3.50 Å)", "Nb3": "8 Rh (2 at 2.63, 4 at 2.69 and 2 at 2.80 Å), 2 Nb at 2.91 Å and 2 Ti at 3.18 Å [distorted cuboctahedron]", "Rh1": "2 Ti at 2.59 Å, 6 Nb (2 at 2.74, 2 at 2.80 and 2 at 2.99 Å) and 5 Rh (4 at 2.93 and 1 at 2.99 Å)", "Rh2": "1 Ti at 2.59 Å, 7 Nb at 2.63 to 2.92 Å and 4 Rh (2 at 2.93 and 2 at 2.98 Å)"}, "lowest_mixture_of_other_formulas": [{"formula": "NbRh", "space_group": "P4/mmm", "share_of_atoms": 0.611, "formation_energy_eV_per_atom": -0.452, "structure_is_from": "the Materials Project"}, {"formula": "Ti3Rh5", "space_group": "Pbam", "share_of_atoms": 0.222, "formation_energy_eV_per_atom": -0.838, "structure_is_from": "the Materials Project"}, {"formula": "Nb2Rh", "space_group": "P4_2/mnm", "share_of_atoms": 0.167, "formation_energy_eV_per_atom": -0.365, "structure_is_from": "Alexandria"}], "energy_above_that_mixture_meV_per_atom": -17}, "structure": {"cell": {"a": 4.233, "b": 7.212, "c": 12.235}, "sites": [["Ti", "2a", 0, 0, 0], ["Nb", "2d", 0.5, 0, 0.5], ["Nb", "4i", 0, 0, 0.357], ["Nb", "4j", 0.5, 0, 0.1939], ["Rh", "4h", 0, 0.2928, 0.5], ["Rh", "8l", 0, 0.2239, 0.1654]], "relaxed_in": "r²SCAN", "before_relaxation": {"source": "a guess, made by putting other elements into another crystal's structure, and relaxing or resizing it with learned potentials", "space_group": "Immm", "cell": {"a": 4.256, "b": 7.266, "c": 12.132}, "sites": [["Ti", "2a", 0, 0, 0], ["Nb", "2d", 0.5, 0, 0.5], ["Nb", "4i", 0, 0, 0.3593], ["Nb", "4j", 0.5, 0, 0.1938], ["Rh", "4h", 0, 0.2938, 0.5], ["Rh", "8l", 0, 0.2214, 0.1666]]}}, "notes_on_the_results": {"notes": ["The relaxed crystal is itself among the listed phases, one built by analogy with a form of TiRh₆Ga₅.", "No lower state came from starting with parallel or opposed spins."]}, "run_times": {"relaxation_and_ground_state": ["The learned potential PET-MAD, first guess at the structure, which DFT may not use (12 atoms): 11 s on 4 vCPUs (Intel Xeon).", "r²SCAN single point, 10 runs (12 atoms): from 10 s (240 k-points, light settings) to 29 s (480 k-points) on 4 vCPUs (AMD EPYC), summing to 3.5 min.", "r²SCAN single point, 2 runs (24 atoms, spin-polarised, light settings): 18 s (96 k-points) and 25 s (120 k-points) on 16 vCPUs (AMD EPYC).", "r²SCAN relaxation (12 atoms, 225 k-points, 7 steps): 14 s on 16 vCPUs (AMD EPYC).", "r²SCAN single point with band energies (12 atoms, 240 k-points, bands at 193 k-points): 13 s on 16 vCPUs (AMD EPYC).", "Together these used 33 vCPU-minutes."]}}